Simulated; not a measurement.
{"material": "amorphous SiO₂/largely crystalline HfO₂ with an oxide layer of 75% Na and 25% Ta", "family": "dipole layers between amorphous silica and largely crystalline hafnia", "design": {"dopant": "Na", "codopant": "Ta", "share": 25}, "added_cations_1e14_per_cm2": {"Na": 5.44, "Ta": 1.81}, "method": "Learned potentials made this structure. NEP89 quenched the two films, and PET-MAD relaxed them, and then, with every mass set to 25 u, melted the middle of the stack at 5000 K, held it at 3200 K for 4.5 ps, cooled it to 1400 K in 9 ps and then to 100 K, and relaxed it. r²SCAN at 500 eV (PAW, Γ point, dipole correction) then relaxed it for up to 12 steps, towards 0.12 eV/Å. Atoms tagged 0 stayed where the potentials put them, and those tagged 2 moved as one body. The undoped stacks' and crystalline oxides' values were calculated beforehand in the DFT code, with the same PAW files. A threshold shift is the vacuum step of a blank, which is the same stack with a layer of HfO₂, less this stack's.", "check_against_measurements": "This method missed its check: for six elements, differences between mean shifts were 0.32 V off, where 0.25 was allowed and predicting no change gives 0.44. That supports a large change's direction, and not its size. The other quantities are unchecked. No measured shift was compared for Na.", "limits": "There is no silicon channel, gate metal or fixed charge, and the layer was put at the interface by hand. The potentials have no explicit long-range electrostatics. PET-MAD's energies favour large dipoles more than r²SCAN's do, so it probably exaggerates differences between layers. The slab's free faces can set its gap. The melt's height is fixed by an assumed volume for each oxide, which the added thickness mostly repeats.", "note": "This is one small glass. Its step scatters from glass to glass by 0.6 to 1.2 V, depending on the layer, so only the mean of many is a prediction. A state's shares are as the DFT code divides it among the atoms, and another division would give other shares.", "zero_of_the_shifts": "The blank only adds HfO₂ to HfO₂, which should shift nothing, yet its vacuum step lies 0.26 ± 0.05 V from that of the stack with no layer, for an unknown cause. So the zero of these shifts is unsure by about that much, and those from the blank were mostly more negative than the measured ones.", "threshold_shift_of_all_cells_V": {"mean": -1.334, "standard_error": 0.088, "cells": 127, "mean_from_the_stack_with_no_layer": -1.066}, "r2SCAN": {"vacuum_step_hafnia_less_silica_eV": 1.21, "slab_gap_eV": 3.204, "highest_filled_state_shares": {"Si": 0.0, "O": 0.96, "Hf": 0.04, "Na": 0.0, "Ta": 0.0}, "lowest_empty_state_shares": {"Si": 0.19, "O": 0.68, "Hf": 0.0, "Na": 0.13, "Ta": 0.0}, "threshold_shift_V": -3.302, "largest_force_left_eV_per_angstrom": 0.054, "dopants": {"Na": {"effective_coordination_number": 3.41, "oxygen_bond_angstrom": 2.33, "share_of_its_oxygens_on_Si": 0.74, "share_of_its_oxygens_on_Hf": 0.42}, "Ta": {"effective_coordination_number": 4.47, "oxygen_bond_angstrom": 1.905, "share_of_its_oxygens_on_Si": 0.11, "share_of_its_oxygens_on_Hf": 0.67}}, "Si_O_Si_bridges": 43, "oxygens_on_one_Si": 10, "O_O_bonds": 0}, "structure_from_the_learned_potentials": {"cell_angstrom": [10.5, 10.5, 29.0], "elements": "Si O Si Si Si O O O O Si O O Si O O O O O Si O O Si O O Si Si O Si O Si O O O O Si O O Si O Si O O O Si Si O Si Si Si O Si O O O Si O O O O O O O O Si O O O O O Si O O O Hf Hf Hf Hf Hf Hf O Hf O Hf O O O O O Hf Hf O O O O Hf O O O Hf O O O O O Hf O O O O Hf Hf Hf Hf O O O O O O O O Hf O Hf O O O Hf O O O O Hf O O O O Hf O Hf O O Hf O O O O O Na Na O Ta O Na Na Ta O O Na Na", "tags": "1111011000111011111000110010011000100100011110010011110001100100001101111212212111112121222112222111121212112122121122111121122111221122222212221111111111111111", "positions_angstrom": [[9.141, 8.718, 12.063], [8.787, 1.267, 9.996], [6.252, 5.855, 13.998], [2.635, 7.894, 9.613], [8.864, 7.868, 6.585], [9.657, 10.288, 12.049], [0.824, 4.557, 12.2], [5.533, 2.681, 6.923], [7.373, 4.471, 6.283], [2.384, 2.802, 9.138], [2.106, 9.249, 13.284], [9.294, 4.08, 10.525], [5.001, 4.247, 11.871], [10.433, 10.126, 8.813], [3.422, 9.35, 9.573], [10.013, 2.258, 12.133], [8.886, 8.222, 10.547], [3.228, 1.604, 9.881], [7.715, 7.56, 9.626], [9.747, 3.645, 5.634], [7.304, 3.575, 8.727], [9.928, 2.061, 6.014], [6.218, 4.804, 12.752], [10.384, 7.856, 12.664], [4.35, 5.27, 9.042], [6.373, 3.944, 7.433], [2.005, 6.558, 13.429], [0.784, 9.171, 7.801], [3.167, 4.187, 8.923], [2.122, 4.966, 13.138], [1.942, 4.215, 14.517], [6.188, 0.344, 5.904], [8.029, 0.079, 7.749], [1.421, 7.861, 8.487], [0.102, 3.493, 11.231], [2.064, 2.247, 7.675], [4.922, 0.519, 8.256], [5.804, 1.217, 12.155], [10.311, 8.581, 6.664], [8.949, 4.845, 6.415], [3.718, 6.763, 9.122], [5.055, 0.534, 16.271], [7.781, 8.762, 12.901], [8.47, 4.61, 9.266], [4.171, 0.306, 9.701], [1.906, 10.106, 7.118], [2.13, 1.106, 6.542], [8.925, 1.153, 11.598], [5.07, 1.144, 6.756], [5.334, 5.141, 7.774], [6.057, 0.935, 15.089], [5.509, 7.224, 13.642], [5.199, 0.236, 10.968], [7.775, 5.942, 9.788], [7.746, 10.481, 6.143], [3.649, 1.097, 5.958], [9.071, 6.394, 5.91], [5.141, 4.891, 10.391], [5.133, 2.64, 11.852], [9.815, 1.931, 7.643], [0.899, 1.515, 5.543], [5.399, 0.534, 13.58], [9.45, 4.824, 7.972], [9.256, 0.728, 8.582], [8.181, 7.773, 8.07], [7.981, 8.925, 5.704], [2.066, 7.645, 11.08], [7.423, 1.325, 12.142], [8.751, 1.072, 5.426], [1.546, 7.936, 12.644], [6.281, 8.134, 9.848], [1.099, 2.997, 10.071], [7.43, 0.028, 15.237], [7.008, 9.117, 23.144], [6.911, 5.354, 19.372], [8.758, 6.533, 22.046], [5.256, 1.281, 22.043], [3.484, 1.626, 19.088], [5.256, 6.53, 22.047], [5.633, 5.137, 15.326], [7.178, 2.078, 19.194], [6.354, 2.493, 15.013], [6.87, 3.893, 16.312], [3.535, 10.334, 18.385], [1.755, 10.412, 23.514], [8.83, 1.125, 19.94], [0.011, 5.124, 21.566], [2.094, 6.686, 19.835], [0.007, 9.12, 23.145], [1.756, 6.531, 22.05], [0.003, 10.374, 21.561], [1.426, 9.19, 19.653], [1.657, 1.437, 19.877], [3.505, 10.369, 21.559], [0.007, 3.867, 23.147], [7.008, 2.394, 21.755], [1.754, 2.718, 23.571], [8.044, 2.099, 17.356], [7.134, 8.335, 14.774], [10.33, 0.429, 17.431], [8.369, 6.855, 19.853], [8.758, 7.968, 23.572], [5.205, 9.065, 19.766], [5.256, 10.41, 23.516], [7.15, 8.718, 19.811], [0.008, 7.65, 21.755], [8.816, 4.047, 15.859], [6.128, 3.758, 18.232], [8.755, 10.41, 23.52], [3.237, 8.526, 19.756], [8.758, 1.282, 22.045], [3.507, 9.117, 23.144], [8.498, 10.444, 17.088], [1.756, 7.971, 23.574], [3.408, 7.794, 17.836], [9.036, 9.154, 18.834], [7.009, 10.367, 21.56], [3.506, 7.643, 21.758], [6.789, 7.949, 18.044], [7.905, 5.577, 17.561], [10.464, 5.622, 18.238], [5.213, 9.376, 17.565], [0.006, 2.402, 21.752], [9.105, 7.288, 17.84], [8.615, 8.5, 16.195], [7.008, 7.644, 21.756], [8.754, 5.16, 23.517], [0.132, 0.098, 19.376], [5.293, 1.653, 19.934], [7.734, 6.38, 14.438], [5.257, 2.718, 23.569], [3.503, 5.117, 21.564], [9.473, 3.938, 17.752], [6.858, 0.02, 18.367], [7.004, 5.118, 21.561], [3.506, 2.394, 21.756], [5.255, 5.159, 23.519], [3.505, 3.866, 23.147], [8.758, 2.718, 23.573], [1.754, 1.283, 22.042], [0.526, 7.752, 17.168], [5.257, 7.969, 23.57], [7.007, 3.866, 23.145], [1.756, 5.161, 23.526], [5.433, 8.538, 15.787], [5.404, 6.421, 19.992], [2.174, 1.636, 15.254], [3.465, 2.78, 17.528], [0.798, 0.576, 13.769], [5.419, 8.467, 7.912], [2.432, 5.277, 16.845], [1.758, 6.586, 17.956], [0.66, 3.052, 17.217], [3.366, 10.219, 14.87], [5.489, 8.475, 11.845], [2.18, 3.18, 16.197], [8.37, 3.755, 19.489], [3.511, 4.616, 12.393], [3.956, 6.735, 15.601], [9.741, 5.448, 14.286]]}, "structure_after_r2SCAN": {"cell_angstrom": [10.5, 10.5, 29.0], "elements": "Si O Si Si Si O O O O Si O O Si O O O O O Si O O Si O O Si Si O Si O Si O O O O Si O O Si O Si O O O Si Si O Si Si Si O Si O O O Si O O O O O O O O Si O O O O O Si O O O Hf Hf Hf Hf Hf Hf O Hf O Hf O O O O O Hf Hf O O O O Hf O O O Hf O O O O O Hf O O O O Hf Hf Hf Hf O O O O O O O O Hf O Hf O O O Hf O O O O Hf O O O O Hf O Hf O O Hf O O O O O Na Na O Ta O Na Na Ta O O Na Na", "tags": "1111011000111011111000110010011000100100011110010011110001100100001101111212212111112121222112222111121212112122121122111121122111221122222212221111111111111111", "positions_angstrom": [[9.13, 8.711, 12.046], [8.783, 1.28, 9.985], [6.341, 5.734, 13.964], [2.629, 7.89, 9.618], [8.864, 7.868, 6.585], [9.625, 10.29, 12.029], [0.878, 4.552, 12.141], [5.533, 2.681, 6.923], [7.373, 4.471, 6.283], [2.384, 2.802, 9.138], [2.116, 9.253, 13.225], [9.302, 4.104, 10.519], [5.008, 4.214, 11.874], [10.433, 10.126, 8.813], [3.414, 9.347, 9.551], [10.007, 2.262, 12.109], [8.891, 8.227, 10.519], [3.209, 1.588, 9.874], [7.706, 7.566, 9.626], [9.747, 3.645, 5.634], [7.304, 3.575, 8.727], [9.928, 2.061, 6.014], [6.29, 4.705, 12.697], [10.385, 7.866, 12.63], [4.35, 5.27, 9.042], [6.373, 3.944, 7.433], [1.98, 6.55, 13.414], [0.784, 9.171, 7.801], [3.167, 4.187, 8.923], [2.132, 4.957, 13.145], [1.895, 4.184, 14.499], [6.188, 0.344, 5.904], [8.029, 0.079, 7.749], [1.421, 7.861, 8.487], [0.106, 3.498, 11.218], [2.064, 2.247, 7.675], [4.922, 0.519, 8.256], [5.781, 1.194, 12.158], [10.311, 8.581, 6.664], [8.949, 4.845, 6.415], [3.718, 6.763, 9.122], [5.046, 0.388, 16.234], [7.765, 8.709, 12.861], [8.464, 4.619, 9.269], [4.167, 0.301, 9.7], [1.906, 10.106, 7.118], [2.13, 1.106, 6.542], [8.902, 1.161, 11.594], [5.07, 1.144, 6.756], [5.334, 5.141, 7.774], [6.046, 0.807, 15.061], [5.566, 7.088, 13.606], [5.208, 0.226, 10.939], [7.755, 5.948, 9.77], [7.746, 10.481, 6.143], [3.649, 1.097, 5.958], [9.071, 6.394, 5.91], [5.131, 4.857, 10.384], [5.065, 2.599, 11.858], [9.815, 1.931, 7.643], [0.899, 1.515, 5.543], [5.395, 0.425, 13.536], [9.45, 4.824, 7.972], [9.256, 0.728, 8.582], [8.181, 7.773, 8.07], [7.981, 8.925, 5.704], [2.058, 7.624, 11.068], [7.398, 1.352, 12.115], [8.751, 1.072, 5.426], [1.539, 7.928, 12.634], [6.27, 8.138, 9.847], [1.078, 2.986, 10.039], [7.419, -0.1, 15.193], [6.979, 8.899, 23.112], [6.884, 5.153, 19.351], [8.729, 6.315, 22.013], [5.227, 1.063, 22.01], [3.451, 1.486, 19.085], [5.227, 6.312, 22.014], [5.725, 4.991, 15.274], [7.147, 1.886, 19.169], [6.344, 2.362, 14.965], [6.914, 3.717, 16.31], [3.54, 10.2, 18.376], [1.726, 10.194, 23.481], [8.795, 0.926, 19.9], [-0.018, 4.906, 21.533], [2.077, 6.503, 19.794], [-0.022, 8.901, 23.112], [1.727, 6.313, 22.017], [-0.025, 10.155, 21.528], [1.405, 8.982, 19.558], [1.626, 1.232, 19.85], [3.476, 10.15, 21.526], [-0.022, 3.649, 23.114], [6.979, 2.176, 21.722], [1.726, 2.5, 23.538], [8.009, 1.936, 17.318], [7.138, 8.231, 14.751], [10.312, 0.28, 17.416], [8.34, 6.667, 19.815], [8.729, 7.75, 23.54], [5.191, 8.873, 19.72], [5.227, 10.191, 23.483], [7.132, 8.523, 19.8], [-0.021, 7.432, 21.722], [8.865, 3.875, 15.854], [6.1, 3.578, 18.205], [8.726, 10.192, 23.487], [3.223, 8.36, 19.755], [8.729, 1.064, 22.012], [3.478, 8.899, 23.111], [8.493, 10.29, 17.065], [1.728, 7.753, 23.541], [3.377, 7.661, 17.8], [9.017, 8.976, 18.802], [6.98, 10.149, 21.527], [3.477, 7.425, 21.725], [6.79, 7.781, 18.017], [7.883, 5.388, 17.53], [10.446, 5.468, 18.21], [5.204, 9.237, 17.555], [-0.022, 2.183, 21.719], [9.061, 7.113, 17.812], [8.588, 8.356, 16.172], [6.979, 7.426, 21.723], [8.725, 4.941, 23.484], [0.107, -0.096, 19.358], [5.268, 1.459, 19.905], [7.816, 6.286, 14.382], [5.228, 2.499, 23.536], [3.474, 4.898, 21.531], [9.495, 3.763, 17.76], [6.845, -0.148, 18.333], [6.976, 4.9, 21.528], [3.477, 2.176, 21.723], [5.226, 4.941, 23.486], [3.477, 3.648, 23.114], [8.73, 2.5, 23.54], [1.725, 1.065, 22.009], [0.474, 7.575, 17.091], [5.228, 7.75, 23.537], [6.978, 3.647, 23.112], [1.728, 4.942, 23.493], [5.456, 8.392, 15.771], [5.381, 6.23, 19.955], [2.187, 1.605, 15.163], [3.465, 2.616, 17.496], [0.885, 0.644, 13.606], [5.306, 8.403, 7.964], [2.447, 5.144, 16.836], [1.732, 6.467, 17.924], [0.689, 2.89, 17.226], [3.269, 10.108, 14.972], [5.497, 8.463, 11.889], [2.187, 3.094, 16.195], [8.352, 3.565, 19.467], [3.548, 4.642, 12.427], [4.102, 6.527, 15.755], [9.845, 5.365, 14.477]]}, "run_times": ["melt and quench of 2 cells with the learned potential PET-MAD, 64 runs (160 atoms): 1,994 to 6,026 s each on 4 vCPUs (AMD EPYC, Intel Xeon).", "r²SCAN relaxation, 127 runs (160 atoms): 106 to 1,113 s each on 16 vCPUs (AMD EPYC, Intel Xeon).", "HSE06 single point, 4 runs (160 atoms): 590 to 739 s each on 16 vCPUs (AMD EPYC, Intel Xeon)."]}